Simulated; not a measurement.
{"formula": "Ce3Ga3Ge2O10S3", "space_group": "P-62c", "property": "relaxed structure and ground state", "method": {"name": "PBE", "program": "VASP 6.6.1", "in_general": "The crystal is relaxed with density functional theory in VASP, a plane-wave PAW code, using PBE, a GGA functional, with spin. DFT starts from a learned potential's guess (PET-MAD or PET-OMat) where that lies near the starting structure, and from the starting structure too where the guess goes far. A few collinear magnetic orders are tried wherever a moment survives, and the relaxation keeps the starting symmetry unless such an order lowers it. All this is at 0 K, for perfectly ordered crystals, without zero-point energy, spin–orbit coupling, a Hubbard U or long-range dispersion forces. VASP gives the energies, forces and stresses, and our own optimiser moves the atoms and the cell, with the stress corrected for the finite cutoff.", "caveats": ["The ground state's runs didn't search the filling of the open d or f shell, so a state of lower energy, perhaps with a gap, may have been missed.", "The starting structure is from Yan et al., Dalton Transactions, 2025, doi:10.1039/d5dt01100k."]}, "notes": ["Ce's 4f electrons are in the valence. Functionals often place such levels poorly, and we haven't tested PBE on them."], "caution": "Some of these results are doubtful; see the notes after them.", "values": {"volume_Å3_per_atom": 16.03, "density_g_per_cm3": 5.09, "formation_energy_eV_per_atom": -2.068, "band_gap_eV": 0.0, "magnetic_order": "ferromagnetic", "net_spin_moment_μB_per_formula_unit": 3.0, "largest_atomic_spin_moment_μB": 0.92}, "structure": {"cell": {"a": 10.224, "c": 7.437}, "sites": [["Ce", "6h", 0.0248, 0.3833, 0.25], ["Ga", "6g", 0.8105, 0, 0], ["Ge", "4f", "1/3", "2/3", 0.0085], ["O", "2c", "1/3", "2/3", 0.25], ["O", "6g", 0.1785, 0, 0], ["O", "12i", 0.1588, 0.5047, 0.5365], ["S", "6h", 0.0209, 0.6937, 0.25]], "relaxed_in": "PBE", "starting_structure": "a measured one, from a paper's table", "before_relaxation": {"space_group": "P-62c", "cell": {"a": 10.099, "c": 7.474}, "sites": [["Ce", "6h", 0.0232, 0.3805, 0.25], ["Ga", "6g", 0.8097, 0, 0], ["Ge", "4f", "1/3", "2/3", 0.0131], ["O", "2c", "1/3", "2/3", 0.25], ["O", "6g", 0.177, 0, 0], ["O", "12i", 0.1599, 0.5038, 0.5337], ["S", "6h", 0.014, 0.6902, 0.25]]}}, "notes_on_the_results": {"notes": ["Relaxed Ce₃Ga₃Ge₂O₁₀S₃: space group P-62c, 42 atoms in the primitive cell, 16.03 Å³ per atom, 5.09 g/cm³", "Neighbours: Ce has 7 O at 2.34 to 3.03 Å and 2 S at 3.19 and 3.20 Å [1 more S at 3.89 Å]. Ga has 2 O at 1.88 Å (114° apart) and 2 S at 2.28 Å [GaO₂S₂ tetrahedron, angles 104 to 114°]. Ge has 4 O (3 at 1.76 and 1 at 1.80 Å) [GeO₄, with angles of 101 and 116°]. O1 has 2 Ge at 1.80 Å (180° apart) and 3 Ce at 3.03 Å. O2 has 2 Ga at 1.88 Å (126° apart) and 2 Ce at 2.72 Å. O3 has 1 Ge at 1.76 Å and 2 Ce at 2.34 and 2.50 Å. S has 2 Ga at 2.28 Å (109° apart) and 2 Ce at 3.19 and 3.20 Å. The shortest Ga–Ga distance is 3.36 Å, Ce–Ge 3.53 Å, Ge–Ge 3.59 Å, Ce–Ga 3.68 Å and Ce–Ce 3.74 Å.", "Formation energy: −2.068 eV per atom, from fcc Ce (space group Fm-3m), α-Ga (space group Cmce), Ge (space group Fd-3m), O₂ molecules and orthorhombic S₈ (space group Fddd).", "Magnetism: undecided, since a doubled cell would be over our limit of 80 atoms, and so no order that alternates from cell to cell was tried. The results here are for the lowest order that was found without doubling the cell, which is ferromagnetic, with a net moment of 3.00 μB per formula unit (μ₀M = 0.104 T). There too, the lowest states are too close to rank with confidence. The moments within atomic spheres, whose radii are about 0.4 of each atom's shortest bond and so grow with it, are Ce 0.92 μB.", "This is the lowest state found from five collinear starts. On the structure relaxed from parallel spins, rougher runs with fewer k-points give the states these energies in meV per Ce, by the share of Ce–Ce pairs that are opposed: parallel, 0; none at 3.74 Å and 2/3 at 5.25 Å, +1.7; 2/3 at 3.74 Å and 2/3 at 5.25 Å, +44; all at 3.74 Å and none at 5.25 Å, +52. With the full k-points, and relaxed only where that promised a gain, the best other state lies 1.6 meV per Ce higher. The list leaves out the state without moments, which lies at +250.", "Band gap (PBE): none, or under 0.05 eV. Its Fermi level lies about 0.2 eV above a gap of about 2.8 eV, with 6 electrons between them for every 42 atoms. The density of states at the Fermi level, averaged over about 0.1 eV, is 1.19 per eV per atom. Its spin polarisation is 100%, in favour of the majority spin. It is a half-metal: the minority spin has a gap of 3.06 eV, with the Fermi level 2.92 eV above the gap's lower edge."]}, "run_times": {"this_calculation": ["The learned potential PET-MAD, first guess at the structure, which DFT may not use (42 atoms): 15 s on 4 vCPUs (AMD EPYC).", "VASP, PBE single point, 8 runs (42 atoms): from 3.2 min (36 k-points, light settings) to 5.7 h (96 k-points, spin-polarised) on 32 vCPUs, summing to 10 h.", "The learned potential PET-OMat, finite-difference Hessian to precondition DFT's relaxation (42 atoms): 10 s on 4 vCPUs (AMD EPYC).", "VASP, PBE relaxation (42 atoms, 36 k-points, spin-polarised, 3 steps): 46 min on 32 vCPUs (AMD EPYC).", "VASP, PBE single point with band energies (42 atoms, 96 k-points, bands at 55 k-points, spin-polarised): 96 min on 32 vCPUs (AMD EPYC).", "Together these used 396 vCPU-hours."]}}